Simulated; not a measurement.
{"molecule": "Ga(NH2)(NHtBu)2", "what": "The cross section and rate for the ionisation of amidobis(tert-butylamido)gallium by electrons, with its polarisability, in the gas", "formula": "C8H22GaN3", "ligands": {"NH2": "amido", "NHtBu": "tert-butylamido"}, "about": "Each species is calculated as one molecule in vacuum, in its lowest form found. Molecules are chosen to fill series, and some have never been made.", "series": ["The ions of M(NH2)(NHtBu)2, in the gas", "The ions of Ga(NH2)X2, in the gas"], "method": {"structure": "The lowest form found of the neutral, a singlet, from starts that the learned potential OrbMol-v2 proposed. It was relaxed in ωB97X-D3(BJ), in PySCF.", "cross_section": "The binary-encounter-Bethe (BEB) model of Kim and Rudd (Phys. Rev. A 50, 3954), a formula with no fitted constant, on the binding and kinetic energies of Hartree–Fock orbitals from PySCF 2.15.1. Those are in def2-TZVP. The level with the largest share (93%) of the orbital that ωB97X-D3(BJ)'s ion lacks is moved to ωB97M-V's vertical ionisation energy, as is any that lies above that, and the others keep Hartree–Fock's energies, which are often too deep. The rates depend strongly on those levels, so they're rougher than the peak. It's the total over all the ions that a collision gives, but leaves out excitation followed by autoionisation. Orbitals of like energies are listed together. Atoms beyond Ne have that basis uncontracted, and SBKJC core potentials, after Huo and Kim (Chem. Phys. Lett. 319, 576). Ionisation from those cores is left out.", "on_G₀W₀'s_levels": "The same sum, on ωB97X-D3(BJ)'s orbitals in that basis, with their binding energies from PySCF's G₀W₀ (density-fitted, by analytic continuation), and with no level moved. Each estimates a band of the photoelectron spectrum, without spin–orbit coupling, though beyond about 20 eV a real band often breaks up into satellites. Levels that DFT puts deeper than 40 eV only keep DFT's energies, and are marked so. A level's make-up is Löwdin's, in the free atoms' orbitals.", "dipole_and_polarisability": "ωB97M-V without its VV10 term, in PySCF, with all electrons in x2c-TZVPPall and diffuse functions. The polarisability is the electronic part alone, from the dipole in small static fields."}, "checks_against_measurements": ["On 13 measured peak cross sections of main-group molecules (etchants, CO2 and halides of Si, Ga, Ge and Sn), BEB on Hartree–Fock's levels is off by a mean of 1.54 Å² (20.6%), and it misses the limits that were set beforehand (20% in values, 50% in their differences, and 85% of those with the right sign). Its mean signed error is -9.8%, and its largest is 3.71 Å². Its differences between related molecules are 38% off, and 10 of the 11 that are clearly not zero have the right sign. On those 13, BEB on G₀W₀'s levels is off by 22.7%, and misses the limits too. On 7 more (alcohols, oxides of nitrogen and C2H2), which are too few to judge, the two are off by 12.5% and 20.6%, or 16.1% and 19.5% with a rough value for SiMe4.", "The rates, and the cross sections away from the peak, aren't checked.", "On 240 measured photoelectron bands up to 20 eV, of 50 small closed-shell molecules with no metal (matched in order), G₀W₀ is off by a mean of 0.24 eV (1.6%) and at most 1.0 eV, which passes the limit of 3% that was set beforehand. On 58 measured first bands of closed shells, many with heavy atoms, G₀W₀ is off by a mean of 0.15 eV (1.3%) and at most 0.5 eV, which passes the limit of 3% that was set beforehand. Radicals' aren't checked.", "On 16 measured polarisabilities (of hydrides, halides, three metallocenes and OsO4), ωB97M-V is off by a mean of 0.31 Å³ (3.6%), which passes the limit of 6% that was set beforehand, as do its trends. It had no case like this one, so this counts as unchecked."], "vertical_ionisation_energy_eV": {"ωB97M-V": 8.08, "PBE0-D3(BJ)": 7.62, "r²SCAN-D4": 7.37, "B2GP-PLYP-D3(BJ)": 8.05}, "Hartree–Fock_orbitals_[binding_eV,kinetic_eV,electrons]": [[9.4, 46.6, 2, "moved to the ionisation energy"], [9.8, 44.3, 2], [10.8, 38.7, 2], [11.9, 42.9, 2], [12.2, 39.3, 2], [12.9, 33.5, 4], [13.1, 39.6, 4], [13.8, 30.1, 6], [14.1, 33.1, 2], [14.6, 30.4, 4], [14.7, 27.1, 2], [15.1, 29.5, 2], [15.6, 29.2, 2], [16.3, 28.3, 6], [16.8, 30.4, 2], [17.2, 31.5, 4], [17.6, 32.0, 2], [20.2, 37.9, 4], [25.2, 34.8, 8], [27.4, 54.5, 4], [29.3, 106.8, 2], [30.9, 229.2, 4], [31.3, 351.3, 4], [31.7, 286.0, 2], [32.2, 149.4, 4], [122.4, 166.7, 6], [178.3, 88.5, 2], [305.3, 435.9, 16], [422.2, 601.9, 6]], "BEB_cross_section_Å²": {"10 eV": 0.358, "12 eV": 1.05, "15 eV": 3.36, "20 eV": 9.82, "30 eV": 19.7, "50 eV": 28.3, "70 eV": 30.4, "100 eV": 29.9, "200 eV": 24.2, "500 eV": 14.5, "1000 eV": 8.9}, "its_peak": {"eV": 78, "Å²": 30.5}, "BEB_rate_coefficient_for_Maxwellian_electrons_m³_per_s": {"kT = 2 eV": {"value": 6.9e-16, "with_the_methods'_highest_and_lowest_ionisation_energies": [6.9e-16, 9e-16]}, "kT = 3 eV": {"value": 5.3e-15, "with_the_methods'_highest_and_lowest_ionisation_energies": [5.3e-15, 6.1e-15]}, "kT = 5 eV": {"value": 3.6e-14, "with_the_methods'_highest_and_lowest_ionisation_energies": [3.6e-14, 3.8e-14]}, "kT = 10 eV": {"value": 2e-13, "with_the_methods'_highest_and_lowest_ionisation_energies": [2e-13, 2e-13]}}, "on_G₀W₀'s_levels": {"G₀W₀_levels_[binding_eV,kinetic_eV,electrons,make-up]": [[8.2, 49.1, 2, "82% N 2p"], [8.7, 46.6, 2, "86% N 2p"], [9.7, 38.9, 2, "74% N 2p"], [11.0, 45.7, 2, "46% C 2p, 31% N 2p"], [11.3, 41.9, 2, "58% C 2p"], [12.0, 34.1, 4, "65% C 2p, 26% H 1s"], [12.2, 41.5, 4, "42% C 2p, 30% N 2p"], [13.0, 31.0, 6, "52% C 2p, 39% H 1s"], [13.2, 34.5, 2, "45% C 2p, 33% H 1s"], [13.7, 32.8, 2, "47% C 2p, 29% H 1s"], [13.8, 28.5, 4, "56% C 2p, 34% H 1s"], [14.1, 30.9, 2, "51% C 2p, 31% H 1s"], [14.6, 30.0, 2, "51% C 2p, 26% H 1s"], [15.1, 29.5, 6, "60% C 2p, 25% H 1s"], [15.6, 31.6, 2, "43% C 2p, 26% N 2p"], [16.0, 32.1, 4, "37% C 2p, 32% N 2p"], [16.2, 34.0, 2, "45% N 2p, 22% C 2p"], [18.2, 39.8, 4, "26% H 1s, 24% C 2p"], [22.2, 36.3, 8, "47% C 2s, 32% H 1s"], [23.6, 126.7, 4, "25% Ga 3d, 20% C 2s"], [25.1, 260.0, 4, "70% Ga 3d"], [25.4, 255.0, 2, "70% Ga 3d"], [25.4, 352.5, 4, "99% Ga 3d"], [26.3, 118.3, 2, "47% N 2s, 25% Ga 3d"], [27.0, 53.6, 2, "33% C 2s, 32% N 2s"], [27.2, 54.1, 2, "34% N 2s, 31% C 2s"], [104.5, 165.5, 6, "100% Ga 3p", "DFT's"], [155.4, 87.8, 2, "99% Ga 3s", "DFT's"], [279.4, 435.5, 16, "99% C 1s", "DFT's"], [391.1, 601.4, 6, "100% N 1s", "DFT's"]], "BEB_cross_section_Å²": {"10 eV": 0.511, "12 eV": 1.51, "15 eV": 4.91, "20 eV": 12.6, "30 eV": 23.6, "50 eV": 32.6, "70 eV": 34.5, "100 eV": 33.7, "200 eV": 27.0, "500 eV": 16.1, "1000 eV": 9.87}, "its_peak": {"eV": 74, "Å²": 34.6}, "BEB_rate_coefficient_for_Maxwellian_electrons_m³_per_s": {"kT = 2 eV": 9.6e-16, "kT = 3 eV": 7.2e-15, "kT = 5 eV": 4.6e-14, "kT = 10 eV": 2.4e-13}, "agreement": "Its first level, at 8.22 eV, is 2% above ωB97M-V's vertical ionisation energy. Its peak is 13% above that on Hartree–Fock's levels, and its rate at kT = 3 eV is 36% above theirs."}, "in_ωB97M-V": {"dipole_moment_D": 0.74, "mean_polarisability_Å³": 22.9}, "atoms_in_ωB97X-D3(BJ)_Å": "Ga 0.000 0.000 0.000; N -1.154 -0.698 -1.243; H -1.484 -0.157 -2.026; H -1.090 -1.673 -1.494; C 0.000 2.844 -1.957; C -0.514 2.853 -0.506; C -2.034 2.642 -0.488; C -0.185 4.205 0.140; N 0.125 1.799 0.291; H -0.217 1.876 -2.438; H 1.092 2.990 -1.975; H -0.467 3.638 -2.562; H -2.548 3.407 -1.092; H -2.411 2.695 0.544; H -2.303 1.653 -0.891; H -0.661 5.033 -0.409; H 0.904 4.382 0.140; H -0.540 4.229 1.183; H 0.943 2.124 0.781; C 2.129 0.256 2.423; C 1.732 -1.198 2.156; C 0.929 -1.734 3.353; C 2.999 -2.047 1.966; N 0.928 -1.263 0.936; H 2.773 0.327 3.313; H 1.238 0.877 2.601; H 2.686 0.668 1.565; H 0.020 -1.131 3.503; H 1.521 -1.713 4.283; H 0.618 -2.777 3.172; H 3.627 -2.043 2.872; H 3.594 -1.663 1.123; H 2.732 -3.094 1.745; H 0.703 -2.218 0.693", "run_times": ["ωB97X-D3(BJ) relaxations of a neutral species, with its vibrations, and its single points in four functionals and with spin–orbit coupling, and its ions at that structure, its Hartree–Fock orbitals and its dipole in small fields, in PySCF (34 atoms): 2,336 s on 16 vCPUs (Intel Xeon).", "ωB97X-D3(BJ) single points of a neutral and its cation, with the neutral's Hartree–Fock orbitals and G0W0 levels, in PySCF (34 atoms): 563 s on 16 vCPUs (Intel Xeon)."]}